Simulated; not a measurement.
{"formula": "NpHBr5", "space_group": "C2/c", "property": "one free layer's structure and bands, and the energy to peel it off the crystal", "method": {"name": "r²SCAN+rVV10, with HSE06 for the gap that is marked so", "program": "dft", "known_error": "Layers with moments or a Hubbard U are all but untested against measurement, and in our tests of r²SCAN+rVV10 on others its exfoliation energies lay within the wide scatter of measurements for three crystals and 35% under the one measurement for a fourth, the gaps of 11 monolayers were on average a fifth narrower than tunnelling spectra give on a substrate (which itself narrows them), and the ionisation energies of three dichalcogenides were within 0.15 eV of the usual values on a substrate, so that with the narrow gaps their affinities came out 0.4 to 0.6 eV too large, while wide-gap BN's ionisation energy was 1.5 eV too small. Those tests were all without HSE06."}, "notes": ["The f electrons may fill other orbitals in each run in HSE06 or with spin–orbit coupling, which isn't checked, so those gaps are less sure.", "The layer's other figures leave out spin–orbit coupling.", "The free layer keeps the order of spins that it has within the crystal, and no other was tried.", "The shortest contact between the crystal's layers is Br–Br.", "The layer was relaxed with about 14 Å of vacuum between its images, keeping its symmetry, and wasn't tested for distortions or unstable vibrations. Its cell is converged to about 0.3% by its stress, with any steps made between relaxations in fixed cells.", "The space group and the ground state are the bulk crystal's, as are the sizes of the errors in the later notes, though their warnings about the method hold for the layer too.", "The remaining notes are on the crystal's structure and ground state.", "A partly filled 5f shell has several states in r²SCAN, and a calculation can end in one that is up to 0.1 eV per atom above the lowest, with another gap and another ranking of the magnetic orders.", "The ground state's moments on neptunium are the spins alone, without the orbital moments that spin–orbit coupling brings. The real moments on neptunium, and their order, may be quite different, or they may vanish.", "r²SCAN puts the filled 5f levels of neptunium too high and the empty ones too low, so the real gap may be much wider than r²SCAN's, as it was by 1.5 to 2 eV in our tests of three dioxides.", "r²SCAN+rVV10 can choose the wrong magnetic order, or give one to a crystal that really has none."], "caution": "Some of these results are doubtful; see the notes after them.", "structure": {"free_layer": {"layer_group_in_its_standard_setting": "p112/a", "cell": {"a": 7.156, "b": 9.54, "gamma": 106.98}, "columns": ["element", "x", "y", "height_Å", "moment_within_its_sphere_μB"], "atoms": [["Np", 0.0, 0.0, 0.0, 2.95], ["Np", 0.5, 0.5, 0.0, 2.95], ["H", 0.75, 0.25, -1.301, 0.0], ["H", 0.25, 0.75, 1.301, 0.0], ["Br", 0.0471, 0.836, -2.032, -0.06], ["Br", 0.4529, 0.664, -2.032, -0.06], ["Br", 0.6879, 0.0639, -1.405, -0.01], ["Br", 0.8121, 0.4361, -1.405, -0.01], ["Br", 0.25, 0.25, -1.336, -0.03], ["Br", 0.75, 0.75, 1.336, -0.03], ["Br", 0.1879, 0.5639, 1.405, -0.01], ["Br", 0.3121, 0.9361, 1.405, -0.01], ["Br", 0.5471, 0.336, 2.032, -0.06], ["Br", 0.9529, 0.164, 2.032, -0.06]], "relaxed_in": "r²SCAN+rVV10"}, "bulk_crystal": {"cell": {"a": 7.159, "b": 13.198, "c": 9.533, "beta": 107.25}, "sites": [["Np", "4c", 0.25, 0.25, 0], ["H", "4e", 0, 0.149, 0.25], ["Br", "4e", 0, 0.65, 0.25], ["Br", "8f", 0.0596, 0.1422, 0.4365], ["Br", "8f", 0.2013, 0.4041, 0.1639]], "relaxed_in": "r²SCAN+rVV10", "starting_structure": "a calculated one from the Alexandria database"}}, "values": {"exfoliation_energy_meV_per_Å2": 11.1, "exfoliation_energy_meV_per_atom": 52, "layer_band_gap_eV": 1.29, "layer_gap_is_direct": true, "layer_valence_top_at": "Γ", "layer_conduction_bottom_at": "Γ", "layer_band_gap_hse06_eV": 2.56, "layer_band_gap_with_spin_orbit_eV": 1.2, "layer_ionisation_energy_eV": 6.94, "layer_electron_affinity_eV": 5.65, "layer_magnetic_order": "ferromagnetic", "layer_net_moment_μB_per_formula_unit": 3.0, "layer_thickness_between_outermost_nuclei_Å": 4.06, "layer_strain_when_freed_percent": {"least": -0.2, "greatest": 0.3}, "layer_spacing_in_the_crystal_Å": 6.6, "shortest_contact_between_layers_Å": 3.74}, "ground_state": {"method": "r²SCAN+rVV10", "program": "dft", "energy_above_hull_meV_per_atom": 30, "magnetic_order": "ferromagnetic", "kind_of_order_is_decided_in_this_method": false}, "notes_on_the_results": {"notes": ["Where the edges lie is less sure than the gap, since other valleys may come close.", "In HSE06, by the DFT code, at the same positions and without spin–orbit coupling, the layer's gap is 2.56 eV. The crystal's gap in HSE06 is 2.52 eV.", "In the DFT code's r²SCAN+rVV10, the layer's gap is 1.20 eV with spin–orbit coupling and 1.29 eV without. The run with the coupling was started with the spins along the layer's normal.", "The layer keeps about the crystal's gap, which suggests that its f electrons fill the same orbitals. If they don't, the exfoliation energy may be far off.", "The remaining notes are on the crystal's structure and ground state.", "The magnetic order is undecided, since the lowest states are too close to rank with confidence."]}, "run_times": {"this_property": ["r²SCAN+rVV10 single point, 60 runs (14 atoms, spin-polarised): from 59 s (60 k-points) to 3.7 min (12 k-points, cell with vacuum) on 16 vCPUs, summing to 2.1 h.", "r²SCAN+rVV10 relaxation in a fixed cell, 6 runs (14 atoms, spin-polarised): from 3.8 min to 5.0 min (both of those: 12 k-points, cell with vacuum, 5 steps) on 16 vCPUs (Intel Xeon), summing to 27 min.", "r²SCAN+rVV10 single point with band energies, 5 runs (14 atoms, spin-polarised, cell with vacuum): from 73 s to 2.8 min (both of those: 12 k-points, bands at 32 k-points) on 16 vCPUs, summing to 11 min.", "HSE06 single point with band energies, 2 runs (14 atoms, 6 k-points, bands at 2 k-points, spin-polarised, cell with vacuum): 4.7 to 5.8 min each on 32 vCPUs (Intel Xeon).", "HSE06 single point with band energies, 2 runs (14 atoms, 18 k-points, bands at 2 k-points, spin-polarised): 5.1 to 8.5 min each on 16 vCPUs (Intel Xeon).", "PBEsol+U single point, with its SCF unconverged (14 atoms, 4 k-points, spin-polarised, cell with vacuum): 2.4 min on 4 vCPUs (Intel Xeon).", "PBEsol+U single point, 4 runs (14 atoms, spin-polarised): from 12 s (8 k-points) to 3.5 min (4 k-points, cell with vacuum) on 4 vCPUs (Intel Xeon), summing to 6.6 min.", "PBEsol+U search for the lowest filling of the orbitals, 2 runs (14 atoms, spin-polarised, light settings): 5.0 min (8 k-points) and 10 min (4 k-points, cell with vacuum) on 4 vCPUs (Intel Xeon).", "r²SCAN+rVV10+SOC single point with band energies (14 atoms, 6 k-points, bands at 16 k-points, cell with vacuum): 7.3 min on 16 vCPUs (Intel Xeon).", "Together these used 57 vCPU-hours."]}}